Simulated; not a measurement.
{"formula": "Mg3MnCo2", "space_group": "Fd-3m", "property": "electric field gradients and quadrupole couplings", "method": {"name": "r²SCAN", "program": "dft", "known_error": "In our tests on 74 crystals, none a known magnet or with a U, 83 quadrupole couplings lay typically 10% from the measured ones, but small ones can be far off, and in four salts with nearly degenerate d orbitals Fe's Mössbauer splittings were mostly 1.6 to 3 times too large."}, "notes": ["The gradients are for atoms at rest. Vzz is the tensor's principal value of largest size. A coupling is the size of eQVzz/h, for the isotope's tabulated quadrupole moment Q (Stone, IAEA, INDC(NDS)-0833, 2021).", "The remaining notes are on the crystal's structure and ground state.", "r²SCAN puts the magnetic metals Cr, Fe and Co too low in energy beside many of their compounds, so one that has been made can seem unstable, most of all where that element is among its competing phases.", "A non-collinear magnetic order, of which none was calculated, may be lower.", "r²SCAN can give a metal moments that are too large, or that the real one lacks, and can choose the wrong order."], "caution": "Some of these results are doubtful; see the notes after them.", "structure": {"origin_choice": 2, "cell": {"a": 11.522}, "sites": [["Mg", "48f", 0.4266, 0.125, 0.125], ["Mn", "16c", 0, 0, 0], ["Co", "32e", 0.2016, 0.2016, 0.2016]], "relaxed_in": "r²SCAN", "starting_structure": "a guess, made by putting other elements into another crystal's structure, and relaxing or resizing it with learned potentials"}, "values": {"sites": {"Mg": {"Vzz_1e21_V_per_m2": -1.45, "asymmetry": 0.95, "isotope": "25Mg", "quadrupole_coupling_size_MHz": 7.0, "highest_NQR_line_MHz": 1.87}, "Mn": {"Vzz_1e21_V_per_m2": -3.69, "asymmetry": 0.03, "isotope": "55Mn", "quadrupole_coupling_size_MHz": 29.4, "highest_NQR_line_MHz": 8.83}, "Co": {"Vzz_1e21_V_per_m2": 3.25, "asymmetry": 0.96, "isotope": "59Co", "quadrupole_coupling_size_MHz": 33.0, "highest_NQR_line_MHz": 6.37}}}, "ground_state": {"method": "r²SCAN", "program": "dft", "energy_above_hull_meV_per_atom": 102, "magnetic_order": "antiferromagnetic", "kind_of_order_is_decided_in_this_method": false}, "notes_on_the_results": {"notes": ["By Löwdin's projections, Co's d orbitals hold 7.95 electrons, and dxy + dx²−y² − (dxz + dyz)/2 − dz² is +0.07, with z along the axis of Vzz. These counts move charge from anions to cations, so they compare only between sites with like neighbours, and to about 0.03 electron. A positive imbalance makes Vzz more positive, but uneven p orbitals, which aren't counted, often outweigh it.", "At Mg and Mn, a coarser mesh of k-points may change the gradient by up to a quarter, or by 0.04 × 10²¹ V/m² where it is small.", "The gradients are those of the magnetic state, whose order, uneven filling of the orbitals or slight distortion can give a site a gradient or an asymmetry that the structure's symmetry forbids. Where it makes a site's atoms differ, the largest is given. Vzz runs from +2.64 to +3.25 at Co and from −1.45 to −1.17 at Mg. An NQR line leaves out the hyperfine field of that order, which would split it.", "Where the asymmetry is near 1, Vzz's sign and axis say little.", "The remaining notes are on the crystal's structure and ground state.", "The magnetic order is undecided, since the lowest states are too close to rank with confidence.", "In its magnetic order, a distortion shifts atoms by up to 0.09 Å, which is averaged out in the structure that is given."]}, "run_times": {"this_property": ["r²SCAN single point with electric field gradients, 2 runs (24 atoms, spin-polarised): 4.6 min (8×8×8 k-mesh) and 7.6 min (6×6×6 k-mesh) on 16 vCPUs.", "r²SCAN single point (24 atoms, 6×6×6 k-mesh, spin-polarised): 5.6 min on 16 vCPUs (Intel Xeon).", "Together these used 4.8 vCPU-hours."]}}